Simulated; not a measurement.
{"formula": "GaAlCl4", "space_group": "Pnna", "property": "Bader charges", "method": {"name": "r²SCAN+rVV10, with Bader's analysis of the density", "program": "our DFT code", "known_error": "In our tests on over 100 crystals, our DFT code's and VASP's mean charges of an element differed by 0.01 e in the median, and by about 0.3 e at most, in perchlorates, where our DFT code's match a calculation with all the electrons."}, "notes": ["A Bader charge is not an oxidation state: in a salt it's usually smaller, and in an alloy it also counts how the atoms share the space.", "Our own script averages the atoms' charges, and gives any maximum of the density on a bond between two like atoms of a non-metal or metalloid to those atoms.", "The remaining notes are on the crystal's structure and ground state.", "The gap of a halide in r²SCAN+rVV10 is typically 25 to 35% too narrow, by our tests."], "structure": {"cell": {"a": 7.114, "b": 9.401, "c": 9.388}, "sites": [["Ga", "4d", 0.1673, 0.25, 0.25], ["Al", "4c", 0.25, 0, 0.6826], ["Cl", "8e", 0.0093, 0.0443, 0.8138], ["Cl", "8e", 0.1685, 0.6786, 0.9466]], "relaxed_in": "r²SCAN+rVV10", "starting_structure": "a calculated one from the Materials Project"}, "values": {"mean_charges_e": {"Ga": 0.79, "Al": 2.46, "Cl": -0.81}, "mean_basin_volumes_Å3": {"Ga": 23.3, "Al": 4.5, "Cl": 32.1}}, "ground_state": {"method": "r²SCAN+rVV10", "program": "our DFT code", "energy_above_hull_meV_per_atom": 30, "magnetic_order": "none"}, "notes_on_the_results": {"notes": ["The remaining notes are on the crystal's structure and ground state.", "The crystal's relaxation began in space group P2_1/c with 24 atoms in the primitive cell, and ended within 0.03 Å of the higher symmetry of space group Pnna."]}, "run_times": {"this_property": ["Our DFT code, r²SCAN+rVV10 single point with Bader charges (24 atoms, 72 k-points): 22 s on 16 vCPUs (AMD EPYC)."]}}